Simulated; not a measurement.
{"formula": "Li2BaSrH6", "space_group": "Fm-3m", "property": "band gap", "method": {"name": "HSE06, without phonons or spin–orbit coupling, but for the values that name the coupling", "program": "dft", "known_error": "In our tests on 150 semiconductors to which it gave 1 to 4 eV, HSE06 missed the measured gap by 0.3 eV on average, and was up to about 1 eV too narrow in ionic ones."}, "values": {"band_gap_eV": 3.06, "gap_type": "direct", "valence_top_at": "X", "conduction_bottom_at": "X", "least_direct_gap_eV": 3.06, "band_gap_with_spin_orbit_eV": 3.06}, "structure": {"cell": {"a": 7.808}, "sites": [["Li", "8c", 0.25, 0.25, 0.25], ["Ba", "4a", 0, 0, 0], ["Sr", "4b", 0.5, 0.5, 0.5], ["H", "24d", 0, 0.25, 0.25]], "relaxed_in": "r²SCAN", "starting_structure": "a calculated one, made by putting other elements into a structure from the Materials Project or the Crystallography Open Database and relaxing it with the learned potential PET-OMat"}, "ground_state": {"method": "r²SCAN", "program": "dft", "energy_above_hull_meV_per_atom": 8, "band_gap_eV": 2.7, "magnetic_order": "none"}, "notes_on_the_results": {"notes": ["Spin–orbit coupling doesn't change the gap in r²SCAN on this structure, and so is taken not to change HSE06's."]}, "run_times": {"this_property": ["HSE06 single point (10 atoms, 4×4×4 k-mesh): 5 s on 16 vCPUs (Intel Xeon).", "r²SCAN+SOC single point with band energies (10 atoms, 4×4×4 k-mesh, with a search for the band edges over many further k-points): 7 s on 16 vCPUs (Intel Xeon).", "Together these used 3.2 vCPU-minutes.", "Of these, the runs added for a study of the band edges with spin–orbit coupling (methods run: r²SCAN+SOC) used 1.9 vCPU-minutes.", "A calculation may also rest on runs that weren't added for it."]}}